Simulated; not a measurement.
{"formula": "Ba4Au3Ge20", "space_group": "Pm-3n", "property": "sound speeds, the Debye temperature, and rough estimates of the thermal conductivity", "method": {"name": "Christoffel's equation for sound, starting from the crystal as relaxed in BLYP", "program": "dft", "run_in": "BLYP", "by_quantity": ["Debye temperature, longitudinal speed of sound, transverse speed of sound: BLYP, from the elastic constants"], "in_general": "The elastic constants, from strained cells in the ground state's own method, give the speeds and the Debye temperature. Cahill's model gives the conductivity of a glass, and Slack's formula a rough one for the crystal, with no scattering calculated and the anharmonicity guessed from Poisson's ratio. In our test on 51 measured crystals, with r²SCAN's elastic constants, Slack's was typically off by a factor of 2.6, either way. The ground state's own program gives the stresses. Our own scripts fit the elastic constants to them, and apply the published formulas."}, "caution": "Some of these results are doubtful; see the notes after them.", "values": {"longitudinal_sound_speed_of_a_polycrystal_in_km/s": 3.26, "shear_sound_speed_of_a_polycrystal_in_km/s": 1.59, "Debye_mean_of_the_sound_speeds_in_km/s": 1.78, "highest_sound_speed_in_any_direction_in_km/s": 3.33, "lowest_sound_speed_in_any_direction_in_km/s": 1.45, "acoustic_impedance_of_a_polycrystal_in_MRayl": 19.7, "Debye_temperature_from_the_elastic_constants_in_K": 178, "least_lattice_thermal_conductivity_at_300_K_by_Cahill's_model_in_W/(m_K)": 0.39, "lattice_thermal_conductivity_at_300_K_by_Slack's_formula_in_W/(m_K)": null}, "structure": {"cell": {"a": 11.246}, "sites": [["Ba", "2a", 0, 0, 0], ["Ba", "6c", 0.25, 0, 0.5], ["Au", "6d", 0.25, 0.5, 0], ["Ge", "16i", 0.183, 0.183, 0.183], ["Ge", "24k", 0, 0.1165, 0.3089]], "relaxed_in": "BLYP", "starting_structure": "a calculated one from the Materials Project"}, "notes_on_the_results": {"notes": ["Sound, from the elastic constants by the DFT code's BLYP: in a polycrystal 3.26 km/s lengthwise and 1.59 in shear, from a bulk modulus of 43.9 GPa, a shear modulus of 15.3 GPa and a density of 6.05 g/cm³. Its acoustic impedance is 19.7 MRayl.", "The three waves' speeds in km/s are 3.17, 1.69 and 1.69 along a. Over all directions they range from 1.45 to 3.33.", "Debye temperature: 178 K, from a mean speed of 1.78 km/s, which is over the single crystal's directions and weights the slowest waves most.", "Cahill's model gives 0.39 W/(m K) at 300 K for the conductivity that its lattice would have as a glass, which is roughly the least that it could have.", "In BLYP it is a metal, whose electrons carry and scatter heat, so Slack's estimate is left out.", "A strain moves atoms by up to 0.20 Å, so a constant may depend on the strain's size."]}, "run_times": {"this_calculation": ["BLYP relaxation in a fixed cell for the elastic constants, 7 runs (54 atoms, 6×6×6 k-mesh): from 1.9 min (2 steps) to 67 min (8 steps) on 16 vCPUs, summing to 3.7 h.", "BLYP single point for the elastic constants (54 atoms, 6×6×6 k-mesh): 1.9 min on 16 vCPUs (Intel Xeon).", "Together these used 60 vCPU-hours."]}}